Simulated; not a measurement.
{"formula": "BaNiPdSn2", "space_group": "I-4m2", "property": "relaxed structure and formation energy", "method": {"name": "r²SCAN", "program": "dft", "known_error": "On alloys and other crystals with few anions or none in our tests, it missed measured formation enthalpies by 0.05 eV per atom and volumes by 1.5% on average. Its competing phases and elements may have used any of our builds. Put on one zero, their energies agreed within 0.13 meV per atom in nine of ten, but about one magnetic run in fifty ended in another state."}, "notes": ["A learned potential took the relaxation's first steps, and DFT finished it. No distortion of lower symmetry was looked for, except any that an order of spins or orbitals brings, so the crystal may be unstable against one.", "The values with spin–orbit coupling rest on a further run, with no atom moved. All the others leave it out.", "The hull is built from a list of measured and predicted phases of these elements, in the same method. Most of those were relaxed by a learned potential and then loosely by DFT, which in a few left the potential's cell as it was.", "In our tests the cohesive energies of 22 transition metals missed by 0.4 eV per atom on average, and a compound carries its elements' errors in proportion.", "The states at the Fermi level are averaged over about 0.1 eV.", "Our list of phases has no other structure of this formula, so none was compared.", "r²SCAN puts grey tin, the reference for Sn, about 0.1 eV per atom too far below white tin, the metal (against the real difference in Mehl et al., arXiv:2010.07168). So a metal's formation energy can be about 0.1 eV too high for each Sn atom, as our fit to measured intermetallics also finds, with a wide scatter. That changes its energy above the hull only where elemental Sn is a competing phase."], "structure": {"cell": {"a": 4.685, "c": 11.145}, "sites": [["Ba", "2a", 0, 0, 0], ["Ni", "2c", 0, 0.5, 0.25], ["Pd", "2d", 0, 0.5, 0.75], ["Sn", "4e", 0, 0, 0.3535]], "relaxed_in": "r²SCAN", "before_relaxation": {"source": "a calculated one from the Alexandria database", "space_group": "I-4m2", "cell": {"a": 4.729, "c": 11.171}, "sites": [["Ba", "2a", 0, 0, 0], ["Ni", "2c", 0, 0.5, 0.25], ["Pd", "2d", 0, 0.5, 0.75], ["Sn", "4e", 0, 0, 0.3555]]}}, "values": {"formation_energy_eV_per_atom": -0.533, "energy_above_hull_meV_per_atom": 70, "cohesive_energy_eV_per_atom": 4.0, "band_gap_eV": 0.0, "states_at_fermi_level_per_eV_per_atom": 0.67, "unenhanced_sommerfeld_coefficient_mJ_per_K2_per_mol_of_atoms": 1.58, "density_g_per_cm3": 7.33, "volume_Å3_per_atom": 24.46, "magnetic_order": "none", "formation_energy_with_spin_orbit_eV_per_atom": -0.532, "band_gap_with_spin_orbit_eV": 0.0, "states_at_fermi_level_with_spin_orbit_per_eV_per_atom": 0.67, "dimensions_of_bonding": 3, "is_polar": false, "nearest_neighbours_Å": {"Ni–Sn": 2.61, "Pd–Sn": 2.61, "Ba–Ni": 3.64}, "neighbours": {"Ba": "4 Ni at 3.64 Å, 4 Pd at 3.64 Å and 10 Sn (8 at 3.69 and 2 at 3.94 Å)", "Ni": "4 Sn at 2.61 Å, 4 Pd at 3.31 Å and 4 Ba at 3.64 Å", "Pd": "4 Sn at 2.61 Å, 4 Ni at 3.31 Å and 4 Ba at 3.64 Å", "Sn": "2 Ni at 2.61 Å, 2 Pd at 2.61 Å, 1 Sn at 3.26 Å and 5 Ba (4 at 3.69 and 1 at 3.94 Å)"}, "lowest_mixture_of_other_formulas": [{"formula": "BaPdSn", "space_group": "P2_1/c", "share_of_atoms": 0.4, "formation_energy_eV_per_atom": -0.83, "structure_is_from": "OQMD"}, {"formula": "Ni3Sn2", "space_group": "Pnma", "share_of_atoms": 0.333, "formation_energy_eV_per_atom": -0.215, "structure_is_from": "the Materials Project"}, {"formula": "BaPdSn2", "space_group": "Cmcm", "share_of_atoms": 0.267, "formation_energy_eV_per_atom": -0.748, "structure_is_by_analogy": true}], "energy_above_that_mixture_meV_per_atom": 70}, "notes_on_the_results": {"notes": ["The formation energy is relative to bcc Ba, ferromagnetic fcc Ni, fcc Pd (ferromagnetic in r²SCAN, unlike the real metal; the moments lower that metal by about 10 meV per Pd atom) and grey Sn.", "No lower state came from starting with parallel or opposed spins."]}, "run_times": {"relaxation_and_ground_state": ["The learned potential PET-OMat, first guess at the structure, which DFT may not use (5 atoms): 11 s on 4 vCPUs (Intel Xeon).", "r²SCAN single point, 8 runs: from 8 s (5 atoms, 256 k-points, light settings) to 28 s (10 atoms, 128 k-points, spin-polarised, light settings) on 4 vCPUs (AMD EPYC), summing to 2.2 min.", "r²SCAN single point (10 atoms, 128 k-points, spin-polarised, light settings): 18 s on 16 vCPUs (AMD EPYC).", "r²SCAN relaxation (5 atoms, 400 k-points, 4 steps): 23 s on 4 vCPUs (AMD EPYC).", "r²SCAN single point with band energies (5 atoms, 400 k-points, bands at 153 k-points): 30 s on 4 vCPUs (AMD EPYC).", "r²SCAN single point with density of states (5 atoms, 147 k-points, 1,176-point k-mesh for the density of states): 20 s on 4 vCPUs (AMD EPYC).", "r²SCAN+SOC single point with density of states (5 atoms, 147 k-points, 1,176-point k-mesh for the density of states): 21 s on 16 vCPUs (AMD EPYC).", "Together these used 25 vCPU-minutes."]}}